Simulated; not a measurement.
{"formula": "AuPa(PO4)2", "space_group": "C2/m", "property": "orbital make-up of the electronic states", "method": {"name": "r²SCAN, with Löwdin's projections of the states", "program": "our DFT code", "known_error": "In our tests on 61 crystals, our DFT code and VASP agreed within 0.05 eV on a centre and 1 point on a share nine times in ten, but another choice of orbitals often changes a share by 10 to 60% of itself, and typically moves a centre by 0.1 eV, or by 0.3 for an early metal's d and 0.7 for a metal's p."}, "notes": ["Our DFT code projects the states on free atoms' orbitals, made orthogonal by Löwdin's method, and our own script averages over energy, so counts and shares are approximate.", "A shell's centre is the mean energy of the middle 80% of its filled states, over all its element's atoms, and its marks are the means around their 10% and 90% points. Its count includes its share of the bonds, so a formally empty shell has one too.", "What a shell has below the lowest energy that is counted, as in the 2s bands of N, O and F, is left out, so its count can be short.", "Energies are from the valence-band top, and states are counted down to −12 eV. A shell may have gaps between its marks, so its centre is a mean and needn't be a level. Weight in a distant band can pull a mark far out, and the centre too.", "In reality the 5f states of Pa are much changed by spin–orbit coupling and by correlation, which are left out, so their figures are only a rough guide.", "The shares of the highest filled and the lowest empty state are means over any states that are degenerate with them. Those within 0.3 eV can differ, since a flatter band nearby can outweigh that state.", "The rest of the states lies in shells that aren't named, such as most elements' outer s, or in no orbital, as between the atoms. Most metals' empty p shells aren't projected on, so their neighbours' counts and shares take in part of that weight.", "The d shell of Pa is wide enough to take in part of the neighbours' states, so its weight in the filled states can be too high.", "These states are calculated without spin–orbit coupling, which would split Au 5d.", "The remaining notes are on the crystal's structure and ground state.", "Few compounds of Pa have been made, so a missing competing phase is likelier than usual.", "Where empty 5f levels set the gap, that in r²SCAN can be far narrower than a hybrid functional's, and we haven't tested it against measurement.", "With spin–orbit coupling a gap in r²SCAN is usually too narrow, so it needn't be nearer the real one than the gap without."], "values": {"filled_shells": {"Au 5d": {"electrons_per_atom": 9.5, "centre_eV": -0.95, "lower_mark_eV": -3.7, "upper_mark_eV": -0.1}, "Pa 6d": {"electrons_per_atom": 1.6, "centre_eV": -5.41, "lower_mark_eV": -9.1, "upper_mark_eV": -3.0}, "Pa 5f": {"electrons_per_atom": 1.4, "centre_eV": -4.04, "lower_mark_eV": -6.5, "upper_mark_eV": -2.0}, "P 3p": {"electrons_per_atom": 1.0, "centre_eV": -6.26, "lower_mark_eV": -7.7, "upper_mark_eV": -3.5}, "O 2p": {"electrons_per_atom": 4.8, "centre_eV": -4.07, "lower_mark_eV": -7.4, "upper_mark_eV": -1.9}}, "shares_within_0.3_eV_of_the_valence_band_top_percent": {"Au 5d": 56, "O 2p": 26, "P 3p": 1, "Pa 5f": 1, "the rest": 16}, "shares_within_0.3_eV_of_the_conduction_band_bottom_percent": {"Pa 5f": 99, "the rest": 1}, "shares_of_the_highest_filled_state_percent": {"Au 5d": 57, "O 2p": 40, "P 3p": 1, "the rest": 1}, "shares_of_the_lowest_empty_state_percent": {"Pa 5f": 99, "the rest": 1}}, "structure": {"cell": {"a": 9.501, "b": 5.637, "c": 8.388, "beta": 105.58}, "sites": [["Au", "2a", 0, 0, 0], ["Pa", "2c", 0, 0, 0.5], ["P", "4i", 0.2925, 0, 0.2849], ["O", "4i", 0.1843, 0, 0.3948], ["O", "4i", 0.2168, 0, 0.1031], ["O", "8j", 0.1082, 0.2793, 0.666]], "relaxed_in": "r²SCAN", "starting_structure": "a calculated one from the Alexandria database"}, "ground_state": {"method": "r²SCAN", "program": "our DFT code", "energy_above_hull_meV_per_atom": 17, "magnetic_order": "none"}, "run_times": {"this_property": ["Our DFT code, r²SCAN single point with density of states (12 atoms, 108 k-points, 1,008-point k-mesh for the density of states): 33 s on 16 vCPUs (Intel Xeon)."]}}